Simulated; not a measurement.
{"formula": "Li8PuO6", "space_group": "R-3", "property": "refractive index and optical absorption", "method": {"name": "r²SCAN by independent particles, moved to HSE06's gap, without excitons, local fields, phonons or spin–orbit coupling", "program": "dft", "known_error": "We have no test on magnets, and in our tests on 54 other crystals with direct gaps over 1.2 eV, it missed the refractive index measured below the gap by 3% on average."}, "notes": ["Spin–orbit coupling, which is left out, splits a partly filled f shell, and may change the gap and this spectrum markedly.", "The onsets share the error of HSE06's gap. We have no test on such magnets, and in our tests on four magnetic dioxides of actinides HSE06 missed the measured gap by 0.3 eV on average.", "Coordinates of k are in the reciprocal axes of the conventional cell.", "The remaining notes are on the crystal's structure and ground state.", "A partly filled 5f shell has several states in r²SCAN, and a calculation can end in one that is up to 0.1 eV per atom above the lowest, with another gap and another ranking of the magnetic orders.", "r²SCAN puts the filled 5f levels of plutonium too high and the empty ones too low, so the real gap may be much wider than r²SCAN's, as it was by 1.5 to 2 eV in our tests of three dioxides.", "r²SCAN can choose the wrong magnetic order, or give one to a crystal that really has none."], "caution": "Some of these results are doubtful; see the notes after them.", "values": {"refractive_index_at_long_wavelengths": 1.74, "electronic_permittivity": 3.02, "refractive_index_at_589_nm": 1.76, "refractive_index_at_589_nm_by_polarisation": {"across c": 1.74, "along c": 1.81}, "birefringence_at_long_wavelengths": 0.06, "birefringence_at_589_nm": 0.067, "abbe_number": 47, "onset_of_direct_absorption_at_1_per_μm_eV": 3.74, "onset_above_band_gap_eV": 0.1, "onset_of_direct_absorption_at_10_per_μm_eV": 6.64, "direct_absorption_at_589_nm_per_μm": 0, "efficiency_of_an_ideal_solar_cell_0.5_μm_thick_by_direct_absorption_percent": 0.3}, "structure": {"cell": {"a": 5.563, "c": 16.038}, "sites": [["Li", "6c", 0, 0, 0.3566], ["Li", "18f", 0.0229, 0.3765, 0.8761], ["Pu", "3a", 0, 0, 0], ["O", "18f", 0.0076, 0.3577, 0.7523]], "relaxed_in": "r²SCAN", "starting_structure": "a calculated one from the Open Quantum Materials Database"}, "ground_state": {"method": "r²SCAN", "program": "dft", "energy_above_hull_meV_per_atom": 16, "magnetic_order": "ferromagnetic", "kind_of_order_is_decided_in_this_method": false}, "notes_on_the_results": {"notes": ["Every transition is moved up by 2.49 eV, which makes the least direct gap 3.74 eV, as in HSE06. The band gap in HSE06 is 3.64 eV, and without phonons nothing is absorbed between the two.", "The transition across r²SCAN's least direct gap, at the zone-boundary point k = (0, 0, 1.5), is forbidden or nearly so: its Kane energy 2|p|²/m is under 0.01 eV. No transition at that point up to 3.0 eV higher has a mean Kane energy of 1 eV.", "The polarisations' onsets lie close together: their spread, from where one reaches 1 per μm to where all do, is 0.01 eV.", "Up to 11 eV, the mean ε₂, smoothed by 0.1 eV, has peaks of 0.15 at 4.6 eV and 3.4 at 8.4 eV.", "The shift exceeds the gap that it corrects, so the strength of the absorption near the edge is uncertain. Where that absorption is strong, the index is uncertain too, even at long wavelengths. In a magnet one shift for all transitions is crude, and those within an ion's own shell, which colour many such crystals, are missing. With Pu, spin–orbit coupling could lower the edge by anything from almost nothing to about 1.2 eV, and no value from this spectrum is corrected for that. If p, d or f levels of Pu form a band edge, spin–orbit coupling mixes them, which can brighten a weak or forbidden transition, though not one that parity forbids. r²SCAN misplaces the f levels of Pu, so the transitions from or to them are unreliable.", "The remaining notes are on the crystal's structure and ground state.", "The ground state's moments on plutonium are the spins alone, without the orbital moments that spin–orbit coupling brings. The real moments on plutonium, and their order, may be quite different, or they may vanish.", "The magnetic order is undecided, since the lowest states are too close to rank with confidence.", "The gap depends on the order: in r²SCAN and on the same k-points, another state, with opposed spins and no net moment, has a gap that is 0.09 eV wider."]}, "run_times": {"this_property": ["HSE06 single point, 2 runs (15 atoms, 4×4×4 k-mesh, spin-polarised): 30 to 48 s each on 16 vCPUs.", "PBEsol+U single point, 2 runs (15 atoms, 25 k-points, spin-polarised): 6 s each on 4 vCPUs (Intel Xeon).", "PBEsol+U search for the lowest filling of the orbitals (15 atoms, 25 k-points, spin-polarised, light settings): 71 s on 4 vCPUs (Intel Xeon).", "r²SCAN single point with independent-particle optics, 2 runs (15 atoms, 400 k-points, spin-polarised): 46 s (1 k-point for the optics, 31 empty bands) and 64 s (49 empty bands, k·p interpolation between the k-points) on 16 vCPUs.", "Together these used 56 vCPU-minutes."]}}